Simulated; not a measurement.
{"formula": "RaPuO4(OH)·H2O", "space_group": "P-1", "property": "electric field gradients and quadrupole couplings", "method": {"name": "r²SCAN+U (U = 1 eV on Pu)", "program": "dft", "known_error": "In our tests on 74 crystals, none a known magnet or with a U, 83 quadrupole couplings lay typically 10% from the measured ones, but small ones can be far off, and in four salts with nearly degenerate d orbitals Fe's Mössbauer splittings were mostly 1.6 to 3 times too large."}, "notes": ["The gradients are for atoms at rest. Vzz is the tensor's principal value of largest size. A coupling is the size of eQVzz/h, for the isotope's tabulated quadrupole moment Q (Stone, IAEA, INDC(NDS)-0833, 2021). A site's number counts its element's sites in the structure's order.", "Spin–orbit coupling is left out, which can move the gradients at and beside Pu. In our tests it moved some heavy elements' by next to nothing, and Bi's in Bi₂Se₃ by over half.", "We haven't compared a gradient at Ra with measurement, so the known error doesn't cover it.", "The gradients are those of the magnetic state, whose order, uneven filling of the orbitals or slight distortion can give a site a gradient or an asymmetry that the structure's symmetry forbids. Where it makes a site's atoms differ, the largest is given. An NQR line leaves out the hyperfine field of that order, which would split it.", "Our tests had no ²H. Where water or a CH₃, NH₃ or NH₄ group turns, a measured coupling is an average, and can be far smaller.", "The remaining notes are on the crystal's structure and ground state.", "Nearly all the compounds of Ra from which the hull is built are copies of like elements' compounds, so a missing competing phase is likelier than usual.", "With spin–orbit coupling a gap in r²SCAN+U is usually too narrow, so it needn't be nearer the real one than the gap without.", "r²SCAN+U can choose the wrong magnetic order, or give one to a crystal that really has none."], "caution": "Some of these results are doubtful; see the notes after them.", "values": {"sites": {"Ra": {"Vzz_1e21_V_per_m2": 20.1, "asymmetry": 0.6}, "Pu1": {"Vzz_1e21_V_per_m2": null}, "Pu2": {"Vzz_1e21_V_per_m2": null}, "O1": {"Vzz_1e21_V_per_m2": 6.0, "asymmetry": 0.5, "Vzz_axis": "towards a neighbouring Pu", "isotope": "17O", "quadrupole_coupling_size_MHz": 3.71, "highest_NQR_line_MHz": 1.07}, "O2": {"Vzz_1e21_V_per_m2": 5.99, "asymmetry": 0.48, "Vzz_axis": "towards a neighbouring Pu", "isotope": "17O", "quadrupole_coupling_size_MHz": 3.71, "highest_NQR_line_MHz": 1.07}, "O3": {"Vzz_1e21_V_per_m2": 6.06, "asymmetry": 0.54, "Vzz_axis": "towards a neighbouring Pu", "isotope": "17O", "quadrupole_coupling_size_MHz": 3.75, "highest_NQR_line_MHz": 1.07}, "O4": {"Vzz_1e21_V_per_m2": 9.92, "asymmetry": 0.44, "Vzz_axis": "towards a neighbouring H", "isotope": "17O", "quadrupole_coupling_size_MHz": 6.14, "highest_NQR_line_MHz": 1.78}, "O5": {"Vzz_1e21_V_per_m2": -12.9, "asymmetry": 0.97, "Vzz_axis": "at 90° to the line to its nearest atom, an H", "isotope": "17O", "quadrupole_coupling_size_MHz": 8.01, "highest_NQR_line_MHz": 2.13}, "O6": {"Vzz_1e21_V_per_m2": 6.01, "asymmetry": 0.61, "Vzz_axis": "towards a neighbouring Pu", "isotope": "17O", "quadrupole_coupling_size_MHz": 3.72, "highest_NQR_line_MHz": 1.05}, "H1": {"Vzz_1e21_V_per_m2": 3.85, "asymmetry": 0.04, "isotope": "2H", "quadrupole_coupling_size_MHz": 0.266, "highest_NQR_line_MHz": 0.202}, "H2": {"Vzz_1e21_V_per_m2": 4.07, "asymmetry": 0.09, "isotope": "2H", "quadrupole_coupling_size_MHz": 0.281, "highest_NQR_line_MHz": 0.217}, "H3": {"Vzz_1e21_V_per_m2": 3.34, "asymmetry": 0.09, "isotope": "2H", "quadrupole_coupling_size_MHz": 0.231, "highest_NQR_line_MHz": 0.178}}}, "structure": {"cell": {"a": 6.845, "b": 7.072, "c": 7.588, "alpha": 89.74, "beta": 65.54, "gamma": 65.41}, "sites": [["Ra", "2i", 0.2136, 0.453, 0.166], ["Pu", "1a", 0, 0, 0], ["Pu", "1h", 0.5, 0.5, 0.5], ["O", "2i", 0.0734, 0.229, 0.9805], ["O", "2i", 0.2142, 0.4959, 0.5379], ["O", "2i", 0.2465, 0.8425, 0.0677], ["O", "2i", 0.2934, 0.8622, 0.6652], ["O", "2i", 0.326, 0.0751, 0.3379], ["O", "2i", 0.4693, 0.4266, 0.7425], ["H", "2i", 0.2627, 0.9512, 0.5722], ["H", "2i", 0.3614, 0.9493, 0.2558], ["H", "2i", 0.4793, 0.0639, 0.3259]], "relaxed_in": "r²SCAN+U (U = 1 eV on Pu)", "starting_structure": "a guess, made by putting other elements into another crystal's structure, with its cell estimated from like compounds, by learned potentials and a fit to DFT's volumes"}, "ground_state": {"method": "r²SCAN+U", "program": "dft", "energy_above_hull_meV_per_atom": 14, "magnetic_order": "ferrimagnetic"}, "notes_on_the_results": {"notes": ["In 10²¹ V/m², Vzz comes out as −71.4 (asymmetry 0.35) at Pu1 and −70.7 (asymmetry 0.35) at Pu2. That isn't given as a value, since the f shell may be partly filled, and this calculation can't be relied on for which of its orbitals are filled.", "By Löwdin's projections, O3's p orbital along the axis of Vzz holds 1.43 electrons, and the two across it 1.59 each on average; O4's p orbital along the axis of Vzz holds 1.49 electrons, and the two across it 1.74 each on average; O5's p orbital along the axis of Vzz holds 1.89 electrons, and the two across it 1.56 each on average. These counts move charge from anions to cations, so they compare only between sites with like neighbours, and to about 0.03 electron. In our tests such counts followed large changes of a gradient, but not always those of about 10%.", "Where the asymmetry is near 1, Vzz's sign and axis say little.", "The remaining notes are on the crystal's structure and ground state.", "The ground state's moments on plutonium are the spins alone, without the orbital moments that spin–orbit coupling brings. The real moments on plutonium, and their order, may be quite different, or they may vanish.", "Its opposed Pu moments are equal, as in an antiferromagnet, and it counts as ferrimagnetic only because no symmetry relates their sites.", "The electrons with a U may settle in several states, and this is the lowest that a search found in this cell."]}, "run_times": {"this_property": ["r²SCAN+U single point with electric field gradients (22 atoms, 144 k-points, spin-polarised): 1.8 min on 16 vCPUs (Intel Xeon).", "r²SCAN+U single point (22 atoms, 144 k-points, spin-polarised): 1.8 min on 16 vCPUs (Intel Xeon).", "Together these used 57 vCPU-minutes."]}}